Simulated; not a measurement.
{"formula": "LaOS", "space_group": "Cmce", "property": "band gap", "method": {"name": "HSE06, without phonons or spin–orbit coupling, but for the values that name the coupling", "program": "dft", "known_error": "In our tests on 150 semiconductors to which it gave 1 to 4 eV, HSE06 missed the measured gap by 0.3 eV on average, and was up to about 1 eV too narrow in ionic ones."}, "notes": ["HSE06's band edges were sought on its k-mesh, at points where the ground state's bands lie at or near their edges, and where its own levels pointed to a narrower gap. So a place that symmetry doesn't fix is usually taken from those bands, and is only rough.", "Coordinates of k are in the reciprocal axes of the conventional cell."], "structure": {"cell": {"a": 13.269, "b": 5.95, "c": 5.945}, "sites": [["La", "8d", 0.1612, 0, 0], ["O", "8e", 0.25, 0.2442, 0.25], ["S", "8f", 0, 0.1247, 0.625]], "relaxed_in": "r²SCAN", "starting_structure": "a measured one from the Crystallography Open Database"}, "values": {"band_gap_eV": 2.5, "gap_type": "indirect", "valence_top_at": "zone-boundary point k = (1, 0, 0)", "conduction_bottom_at": "near k = (1, 0.25, 0.26)", "least_direct_gap_eV": 3.07, "least_direct_gap_at": "near k = (1, 0.19, 0.19)", "band_gap_with_spin_orbit_eV": 2.5}, "measured": ["The measured optical gap is 2.56 eV, the onset of absorption within the sulphur pairs, at an unstated temperature, by diffuse reflectance, on a powder, taken here to be of the form with space group Cmce (Sasaki et al., Nature Communications, 2021).", "A measured optical gap includes the effect of vibrations, which usually narrow it, by as much as 1 eV in the widest gaps. The exciton's binding lowers it too, and only some calculations include that. It can lie above a calculated one where the gap is indirect or forbidden, or where it is read from a Tauc plot, which depends on the kind of transition that is assumed.", "Measured: band gap 2.56 eV (powder, diffuse reflectance)."], "ground_state": {"method": "r²SCAN", "program": "dft", "energy_above_hull_meV_per_atom": 0, "band_gap_eV": 1.83, "magnetic_order": "none"}, "notes_on_the_results": {"notes": ["Spin–orbit coupling doesn't change the gap in r²SCAN on this structure, and so is taken not to change HSE06's."]}, "run_times": {"this_property": ["HSE06 single point with band energies (12 atoms, 36 k-points, bands at 2 k-points): 43 s on 16 vCPUs (AMD EPYC).", "r²SCAN+SOC single point with band energies (12 atoms, 36 k-points, with a search for the band edges): 98 s on 16 vCPUs (AMD EPYC).", "Together these used 38 vCPU-minutes.", "Of these, the runs added for a study of the band edges with spin–orbit coupling used 26 vCPU-minutes."]}}